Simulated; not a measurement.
{"formula": "Cs2Li2HfPo4", "space_group": "C222", "property": "effective masses", "method": {"name": "r²SCAN+rVV10 without spin–orbit coupling or phonons, as the bare bands' conductivity masses, averaged over each edge's carriers at 300 K", "program": "The DFT code and BoltzTraP2 26.3.1", "known_error": "Without spin–orbit coupling, masses in compounds of Tl, Pb, Bi, Po or At can be far off, and in our tests on two lead chalcogenides were about four times the measured ones or more."}, "notes": ["A carrier's mass is the harmonic mean over directions.", "The distance to the next band is the least at one k-point, among the states within 0.1 eV of the edge.", "Spin–orbit coupling on its heavy atoms can change the masses markedly.", "Coordinates of k are in the reciprocal axes of the conventional cell.", "The remaining notes are on the crystal's structure and ground state.", "Nearly all the compounds of Po from which the hull is built are copies of like elements' compounds, so a missing competing phase is likelier than usual.", "Without spin–orbit coupling, the gap in r²SCAN+rVV10 of a compound of Pb, Bi or Po can be far wider than the real one, as it is in PbTe and Bi₂Te₃.", "With spin–orbit coupling a gap in r²SCAN+rVV10 is usually too narrow, so it needn't be nearer the real one than the gap without."], "structure": {"cell": {"a": 6.831, "b": 15.133, "c": 6.82}, "sites": [["Cs", "4k", 0.25, 0.25, 0.2599], ["Li", "2a", 0, 0, 0], ["Li", "2c", 0.5, 0, 0.5], ["Hf", "2b", 0, 0.5, 0], ["Po", "8l", 0.241, 0.3962, 0.7604]], "relaxed_in": "r²SCAN+rVV10", "starting_structure": "a guess, made by putting other elements into another crystal's structure, with its cell estimated from like compounds, by learned potentials and a fit to DFT's volumes"}, "values": {"electron_mass_mₑ": 1.0, "electron_masses_by_direction_mₑ": {"along a": 0.71, "along c": 0.99, "along b": 2.1}, "electron_density_of_states_mass_mₑ": 1.1, "effective_density_of_conduction_states_at_300_K_per_cm3": 2.8e+19, "conduction_bottom_at": "zone-boundary point k = (0, 1, 0)", "distance_to_the_next_conduction_band_eV": 0.21, "hole_mass_mₑ": 0.64, "hole_masses_by_direction_mₑ": {"along b": 0.49, "along c": 0.66, "along a": 0.87}, "hole_density_of_states_mass_mₑ": 0.63, "effective_density_of_valence_states_at_300_K_per_cm3": 1.2e+19, "valence_top_at": "zone-boundary point k = (0, 0, 0.5)", "distance_to_the_next_valence_band_eV": 0.76}, "ground_state": {"method": "r²SCAN+rVV10", "program": "dft", "energy_above_hull_meV_per_atom": 0, "magnetic_order": "none"}, "run_times": {"this_property": ["r²SCAN+rVV10 single point with band energies, 2 runs (9 atoms, 36 k-points): 53 s (bands at 36 k-points) and 73 s (bands at 27 k-points) on 4 vCPUs (Intel Xeon).", "r²SCAN+rVV10 single point with band energies, 4 runs (9 atoms, 36 k-points): from 39 s (bands at 198 k-points) to 88 s (bands at 251 k-points) on 16 vCPUs (Intel Xeon), summing to 4.3 min.", "BoltzTraP2, band interpolation and Boltzmann transport (9 atoms, 5 bands, 476 irreducible k-points): 6 s on 4 vCPUs (AMD EPYC).", "Together these used 78 vCPU-minutes."]}}